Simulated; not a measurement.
{"material": "amorphous Si₀.₇Ti₀.₃O₂ on 4H-SiC", "family": "amorphous insulators on GaN and silicon carbide", "design": {"channel": "4H-SiC", "host": "Si", "guest": "Ti", "share": 0.3, "nitrogen": 0}, "what": "one periodic stack of amorphous Si₀.₇Ti₀.₃O₂ and 4H-SiC(0001), with two interfaces", "formula": "Ti10C120H24O80Si144", "method": "Quenched from the melt with the learned potential PET-MAD, and partly relaxed in r²SCAN with the channel's inner planes held. The barriers use this stack's line-up, HSE06 edges for the channel, and dielectric-dependent PBE0 edges for the vibrating glass. The channel is two mirrored halves, whose backs are capped with hydrogen and face each other across a gap.", "check_against_measurements": {"summary": "Barriers for holes were compared with 18 photoemission values from three groups, mostly of simple oxides on GaN. A change of insulator within one group's values was 0.63 eV off, against 1.03 eV for predicting no change, but among the metal oxides alone it was hardly better than predicting no change. Barriers for electrons failed the same check (1.6 eV off, no better than no change), and oxynitrides, the interface's own dipole and the other properties are unchecked.", "properties": {"barrier for holes": {"bar": "missed, with an error in a change of 0.63 eV, where 0.5 was allowed and predicting no change gives 1.03", "least_change_taken_as_resolved": "0.65 eV"}}, "failed": {"barrier for electrons": "an error in a change of 1.63 eV, against a bar of 0.50 and 1.60 for predicting no change"}}, "known_limit": "Against 12 measured cases on GaN and SiC, ten of this method's conduction edges were within about 0.8 eV, as often high as low. MgO's was about 3 eV too low, and that of an oxide of Al and Ti 1.5 eV too high. So a change in the barrier for electrons between insulators was no better than predicting none.", "caveats": ["By our own rule, a cell is partly crystallised if its cations' strongest Bragg peak is over half a perfect crystal's. Glassy ones have 0.15 to 0.4 of it, and some lie between.", "The hybrid's gaps of these glasses can miss those of real films by about 2 eV either way. Silica's is 9.9 eV against a measured 8.9 (Afanas'ev and Stesmans, 2000), and MgO's barriers on GaN are 2.3 eV for holes and 0.1 for electrons, against a measured 1.2 and 2.8 (Supardan and colleagues, 2019)."], "against_photoemission": "This very pair wasn't compared. In the check's SiO₂ on 4H-SiC, the insulator's conduction edge over the channel's valence edge is 0.13 eV above one group's measured value, and the barrier for holes is 0.88 eV above one group's measured value. This design may miss by another amount.", "quench_ps": 13.8, "partly_crystallised": false, "strongest_bragg_peak_of_the_cations": 0.191, "barriers_ev": {"electrons": 0.923, "holes": 3.152}, "r2scan_gap_at_one_k_point_ev": 2.605, "largest_force_left_ev_angstrom": 0.082, "structure_from_learned_potential": {"lattice_angstrom": [[9.228, 5.328, 0.0], [-9.228, 5.328, 0.0], [0.0, 0.0, 44.697]], "sites_fractional": [["Si", 0.9961, 0.5026, 0.6134], ["Si", 0.1688, 0.8369, 0.6133], ["Si", 0.0071, 0.0034, 0.6141], ["Si", 0.1637, 0.3375, 0.6119], ["Si", 0.334, 0.6742, 0.6149], ["Si", 0.3417, 0.1749, 0.6133], ["Si", 0.4987, 0.5012, 0.6114], ["Si", 0.6676, 0.8315, 0.6131], ["Si", 0.5044, 0.0049, 0.6127], ["Si", 0.6698, 0.3392, 0.6112], ["Si", 0.8326, 0.6661, 0.6124], ["Si", 0.83, 0.1683, 0.6132], ["C", 0.1662, 0.6685, 0.5998], ["C", 0.3361, 0.0043, 0.5997], ["C", 0.1709, 0.1712, 0.5997], ["C", 0.3325, 0.5058, 0.5995], ["C", 0.5023, 0.8363, 0.5995], ["C", 0.5026, 0.3373, 0.5976], ["C", 0.667, 0.6672, 0.5986], ["C", 0.8365, 0.002, 0.6006], ["C", 0.6669, 0.1697, 0.5982], ["C", 0.8347, 0.5036, 0.5974], ["C", 0.001, 0.835, 0.5997], ["C", 0.9959, 0.335, 0.5991], ["Si", 0.1665, 0.6667, 0.5572], ["Si", 0.3339, 0.0009, 0.557], ["Si", 0.1675, 0.1673, 0.557], ["Si", 0.333, 0.5015, 0.557], ["Si", 0.5001, 0.8335, 0.5571], ["Si", 0.5003, 0.3338, 0.5561], ["Si", 0.6667, 0.6665, 0.5565], ["Si", 0.8341, 0.0003, 0.5574], ["Si", 0.6667, 0.167, 0.5564], ["Si", 0.8337, 0.5007, 0.5561], ["Si", 0.0001, 0.8334, 0.5571], ["Si", 0.9987, 0.3336, 0.5568], ["C", 0.1667, 0.5, 0.5428], ["C", 0.3333, 0.8333, 0.5428], ["C", 0.1667, 1.0, 0.5428], ["C", 0.3333, 0.3333, 0.5428], ["C", 0.5, 0.6667, 0.5428], ["C", 0.5, 0.1667, 0.5428], ["C", 0.6667, 0.5, 0.5428], ["C", 0.8333, 0.8333, 0.5428], ["C", 0.6667, 1.0, 0.5428], ["C", 0.8333, 0.3333, 0.5428], ["C", 0.0, 0.6667, 0.5428], ["C", 0.0, 0.1667, 0.5428], ["Si", 0.1667, 0.5, 0.5005], ["Si", 0.3333, 0.8333, 0.5005], ["Si", 0.1667, 1.0, 0.5005], ["Si", 0.3333, 0.3333, 0.5005], ["Si", 0.5, 0.6667, 0.5005], ["Si", 0.5, 0.1667, 0.5005], ["Si", 0.6667, 0.5, 0.5005], ["Si", 0.8333, 0.8333, 0.5005], ["Si", 0.6667, 1.0, 0.5005], ["Si", 0.8333, 0.3333, 0.5005], ["Si", 0.0, 0.6667, 0.5005], ["Si", 0.0, 0.1667, 0.5005], ["C", 0.1667, 0.6667, 0.4863], ["C", 0.3333, 0.0, 0.4863], ["C", 0.1667, 0.1667, 0.4863], ["C", 0.3333, 0.5, 0.4863], ["C", 0.5, 0.8333, 0.4863], ["C", 0.5, 0.3333, 0.4863], ["C", 0.6667, 0.6667, 0.4863], ["C", 0.8333, 0.0, 0.4863], ["C", 0.6667, 0.1667, 0.4863], ["C", 0.8333, 0.5, 0.4863], ["C", 0.0, 0.8333, 0.4863], ["C", 0.0, 0.3333, 0.4863], ["Si", 0.1667, 0.6667, 0.4441], ["Si", 0.3333, 0.0, 0.4441], ["Si", 0.1667, 0.1667, 0.4441], ["Si", 0.3333, 0.5, 0.4441], ["Si", 0.5, 0.8333, 0.4441], ["Si", 0.5, 0.3333, 0.4441], ["Si", 0.6667, 0.6667, 0.4441], ["Si", 0.8333, 0.0, 0.4441], ["Si", 0.6667, 0.1667, 0.4441], ["Si", 0.8333, 0.5, 0.4441], ["Si", 0.0, 0.8333, 0.4441], ["Si", 0.0, 0.3333, 0.4441], ["C", 1.0, 0.5, 0.4302], ["C", 0.1667, 0.8333, 0.4302], ["C", 0.0, 0.0, 0.4302], ["C", 0.1667, 0.3333, 0.4302], ["C", 0.3333, 0.6667, 0.4302], ["C", 0.3333, 0.1667, 0.4302], ["C", 0.5, 0.5, 0.4302], ["C", 0.6667, 0.8333, 0.4302], ["C", 0.5, 1.0, 0.4302], ["C", 0.6667, 0.3333, 0.4302], ["C", 0.8333, 0.6667, 0.4302], ["C", 0.8333, 0.1667, 0.4302], ["Si", 1.0, 0.5, 0.3878], ["Si", 0.1667, 0.8333, 0.3878], ["Si", 0.0, 0.0, 0.3878], ["Si", 0.1667, 0.3333, 0.3878], ["Si", 0.3333, 0.6667, 0.3878], ["Si", 0.3333, 0.1667, 0.3878], ["Si", 0.5, 0.5, 0.3878], ["Si", 0.6667, 0.8333, 0.3878], ["Si", 0.5, 1.0, 0.3878], ["Si", 0.6667, 0.3333, 0.3878], ["Si", 0.8333, 0.6667, 0.3878], ["Si", 0.8333, 0.1667, 0.3878], ["C", 0.1667, 0.6667, 0.3737], ["C", 0.3333, 0.0, 0.3737], ["C", 0.1667, 0.1667, 0.3737], ["C", 0.3333, 0.5, 0.3737], ["C", 0.5, 0.8333, 0.3737], ["C", 0.5, 0.3333, 0.3737], ["C", 0.6667, 0.6667, 0.3737], ["C", 0.8333, 0.0, 0.3737], ["C", 0.6667, 0.1667, 0.3737], ["C", 0.8333, 0.5, 0.3737], ["C", 0.0, 0.8333, 0.3737], ["C", 0.0, 0.3333, 0.3737], ["H", 0.1667, 0.6667, 0.3497], ["H", 0.3333, 0.0, 0.3497], ["H", 0.1667, 0.1667, 0.3497], ["H", 0.3333, 0.5, 0.3497], ["H", 0.5, 0.8333, 0.3497], ["H", 0.5, 0.3333, 0.3497], ["H", 0.6667, 0.6667, 0.3497], ["H", 0.8333, 0.0, 0.3497], ["H", 0.6667, 0.1667, 0.3497], ["H", 0.8333, 0.5, 0.3497], ["H", 0.0, 0.8333, 0.3497], ["H", 0.0, 0.3333, 0.3497], ["Si", 0.9955, 0.5057, 0.0004], ["Si", 0.1647, 0.8343, 0.0009], ["Si", 0.9997, 0.9973, 0.0002], ["Si", 0.1644, 0.3347, 0.0004], ["Si", 0.3295, 0.6672, 0.0013], ["Si", 0.3315, 0.1672, 0.0016], ["Si", 0.4951, 0.502, 0.0002], ["Si", 0.6573, 0.8308, 0.9988], ["Si", 0.4985, 0.9993, 0.0022], ["Si", 0.6621, 0.3299, 0.9995], ["Si", 0.8183, 0.6599, 0.9966], ["Si", 0.8396, 0.1729, 0.9972], ["C", 0.1641, 0.6683, 0.0144], ["C", 0.3319, 0.0008, 0.0153], ["C", 0.1637, 0.167, 0.0147], ["C", 0.3288, 0.5001, 0.0144], ["C", 0.4968, 0.8322, 0.0157], ["C", 0.4978, 0.3344, 0.0137], ["C", 0.6615, 0.6685, 0.0139], ["C", 0.8309, 1.0, 0.0111], ["C", 0.6693, 0.1668, 0.0132], ["C", 0.8262, 0.4991, 0.0135], ["C", 0.9929, 0.8273, 0.0133], ["C", 0.9987, 0.3376, 0.0137], ["Si", 0.1663, 0.6671, 0.0566], ["Si", 0.3329, 0.9999, 0.0569], ["Si", 0.1661, 0.1667, 0.0566], ["Si", 0.3327, 0.5, 0.0565], ["Si", 0.4998, 0.8327, 0.057], ["Si", 0.5, 0.3338, 0.0562], ["Si", 0.6663, 0.6675, 0.0559], ["Si", 0.8326, 0.9999, 0.0553], ["Si", 0.6682, 0.1671, 0.0559], ["Si", 0.8318, 0.5001, 0.0558], ["Si", 0.9979, 0.8315, 0.0558], ["Si", 0.9994, 0.3339, 0.0561], ["C", 0.1667, 0.5, 0.0703], ["C", 0.3333, 0.8333, 0.0703], ["C", 0.1667, 1.0, 0.0703], ["C", 0.3333, 0.3333, 0.0703], ["C", 0.5, 0.6667, 0.0703], ["C", 0.5, 0.1667, 0.0703], ["C", 0.6667, 0.5, 0.0703], ["C", 0.8333, 0.8333, 0.0703], ["C", 0.6667, 1.0, 0.0703], ["C", 0.8333, 0.3333, 0.0703], ["C", 0.0, 0.6667, 0.0703], ["C", 0.0, 0.1667, 0.0703], ["Si", 0.1667, 0.5, 0.1127], ["Si", 0.3333, 0.8333, 0.1127], ["Si", 0.1667, 1.0, 0.1127], ["Si", 0.3333, 0.3333, 0.1127], ["Si", 0.5, 0.6667, 0.1127], ["Si", 0.5, 0.1667, 0.1127], ["Si", 0.6667, 0.5, 0.1127], ["Si", 0.8333, 0.8333, 0.1127], ["Si", 0.6667, 1.0, 0.1127], ["Si", 0.8333, 0.3333, 0.1127], ["Si", 0.0, 0.6667, 0.1127], ["Si", 0.0, 0.1667, 0.1127], ["C", 0.1667, 0.6667, 0.1268], ["C", 0.3333, 0.0, 0.1268], ["C", 0.1667, 0.1667, 0.1268], ["C", 0.3333, 0.5, 0.1268], ["C", 0.5, 0.8333, 0.1268], ["C", 0.5, 0.3333, 0.1268], ["C", 0.6667, 0.6667, 0.1268], ["C", 0.8333, 0.0, 0.1268], ["C", 0.6667, 0.1667, 0.1268], ["C", 0.8333, 0.5, 0.1268], ["C", 0.0, 0.8333, 0.1268], ["C", 0.0, 0.3333, 0.1268], ["Si", 0.1667, 0.6667, 0.169], ["Si", 0.3333, 0.0, 0.169], ["Si", 0.1667, 0.1667, 0.169], ["Si", 0.3333, 0.5, 0.169], ["Si", 0.5, 0.8333, 0.169], ["Si", 0.5, 0.3333, 0.169], ["Si", 0.6667, 0.6667, 0.169], ["Si", 0.8333, 0.0, 0.169], ["Si", 0.6667, 0.1667, 0.169], ["Si", 0.8333, 0.5, 0.169], ["Si", 0.0, 0.8333, 0.169], ["Si", 0.0, 0.3333, 0.169], ["C", 1.0, 0.5, 0.183], ["C", 0.1667, 0.8333, 0.183], ["C", 0.0, 0.0, 0.183], ["C", 0.1667, 0.3333, 0.183], ["C", 0.3333, 0.6667, 0.183], ["C", 0.3333, 0.1667, 0.183], ["C", 0.5, 0.5, 0.183], ["C", 0.6667, 0.8333, 0.183], ["C", 0.5, 1.0, 0.183], ["C", 0.6667, 0.3333, 0.183], ["C", 0.8333, 0.6667, 0.183], ["C", 0.8333, 0.1667, 0.183], ["Si", 1.0, 0.5, 0.2253], ["Si", 0.1667, 0.8333, 0.2253], ["Si", 0.0, 0.0, 0.2253], ["Si", 0.1667, 0.3333, 0.2253], ["Si", 0.3333, 0.6667, 0.2253], ["Si", 0.3333, 0.1667, 0.2253], ["Si", 0.5, 0.5, 0.2253], ["Si", 0.6667, 0.8333, 0.2253], ["Si", 0.5, 1.0, 0.2253], ["Si", 0.6667, 0.3333, 0.2253], ["Si", 0.8333, 0.6667, 0.2253], ["Si", 0.8333, 0.1667, 0.2253], ["C", 0.1667, 0.6667, 0.2394], ["C", 0.3333, 0.0, 0.2394], ["C", 0.1667, 0.1667, 0.2394], ["C", 0.3333, 0.5, 0.2394], ["C", 0.5, 0.8333, 0.2394], ["C", 0.5, 0.3333, 0.2394], ["C", 0.6667, 0.6667, 0.2394], ["C", 0.8333, 0.0, 0.2394], ["C", 0.6667, 0.1667, 0.2394], ["C", 0.8333, 0.5, 0.2394], ["C", 0.0, 0.8333, 0.2394], ["C", 0.0, 0.3333, 0.2394], ["H", 0.1667, 0.6667, 0.2634], ["H", 0.3333, 0.0, 0.2634], ["H", 0.1667, 0.1667, 0.2634], ["H", 0.3333, 0.5, 0.2634], ["H", 0.5, 0.8333, 0.2634], ["H", 0.5, 0.3333, 0.2634], ["H", 0.6667, 0.6667, 0.2634], ["H", 0.8333, 0.0, 0.2634], ["H", 0.6667, 0.1667, 0.2634], ["H", 0.8333, 0.5, 0.2634], ["H", 0.0, 0.8333, 0.2634], ["H", 0.0, 0.3333, 0.2634], ["O", 0.5528, 0.3919, 0.9182], ["Si", 0.0262, 0.2763, 0.9397], ["O", 0.0493, 0.4118, 0.9191], ["O", 0.1851, 0.8492, 0.6498], ["Ti", 0.3572, 0.2896, 0.8472], ["O", 0.9944, 0.5323, 0.9646], ["O", 0.4877, 0.5088, 0.9645], ["Si", 0.2012, 0.2469, 0.7891], ["O", 0.6647, 0.8116, 0.6491], ["O", 0.0075, 0.1583, 0.6923], ["O", 0.9265, 0.577, 0.7785], ["O", 0.6583, 0.9621, 0.6926], ["Si", 0.1742, 0.5733, 0.72], ["O", 0.4458, 0.854, 0.9163], ["Ti", 0.8601, 0.6371, 0.7465], ["O", 0.5891, 0.6925, 0.705], ["O", 0.6038, 0.0682, 0.7572], ["Si", 0.2517, 0.4982, 0.8173], ["O", 0.5629, 0.1453, 0.9135], ["O", 0.9732, 0.5034, 0.65], ["O", 0.4698, 0.238, 0.7404], ["O", 0.0287, 0.999, 0.9639], ["Si", 0.6637, 0.0795, 0.7904], ["Ti", 0.6042, 0.5732, 0.9309], ["O", 0.2102, 0.7487, 0.7851], ["O", 0.317, 0.1468, 0.9651], ["O", 0.6213, 0.8232, 0.9617], ["Si", 0.08, 0.5832, 0.7828], ["O", 0.6799, 0.3512, 0.6476], ["O", 0.1278, 0.1419, 0.7603], ["O", 0.1488, 0.6902, 0.7019], ["Si", 0.635, 0.3059, 0.9276], ["O", 0.5462, 0.7131, 0.7639], ["O", 0.3318, 0.9717, 0.8195], ["O", 0.8704, 0.5682, 0.71], ["O", 0.8518, 0.8741, 0.6935], ["Ti", 0.2893, 0.8141, 0.6769], ["O", 0.5028, 0.9874, 0.8638], ["O", 0.95, 0.931, 0.8862], ["O", 0.5612, 0.4017, 0.6943], ["O", 0.1282, 0.0102, 0.7086], ["Si", 0.9023, 0.7477, 0.8868], ["O", 0.1824, 0.0173, 0.9162], ["O", 0.407, 0.6502, 0.8206], ["O", 0.8933, 0.723, 0.8508], ["O", 0.2664, 0.4214, 0.7866], ["O", 0.6323, 0.7839, 0.8539], ["Si", 0.0995, 0.0827, 0.8972], ["Si", 0.4303, 0.3491, 0.6697], ["O", 0.1055, 0.5084, 0.8123], ["Si", 0.4765, 0.6337, 0.7328], ["O", 0.8051, 0.1592, 0.6498], ["Si", 0.4761, 0.0794, 0.838], ["Si", 0.1398, 0.3142, 0.6828], ["O", 0.1448, 0.3416, 0.6475], ["O", 0.371, 0.201, 0.6497], ["O", 0.4598, 0.2018, 0.8553], ["O", 0.8859, 0.9513, 0.8268], ["Ti", 0.5204, 0.1085, 0.7262], ["O", 0.4958, 0.9807, 0.966], ["Si", 0.6889, 0.8316, 0.6849], ["Si", 0.0082, 0.0093, 0.6859], ["O", 0.1583, 0.3325, 0.9638], ["Si", 0.5287, 0.4028, 0.7305], ["O", 0.7518, 0.7132, 0.8007], ["Si", 0.111, 0.9922, 0.745], ["Si", 0.6643, 0.0902, 0.6719], ["O", 0.0328, 0.0051, 0.6502], ["Si", 0.2127, 0.8957, 0.794], ["Ti", 0.4652, 0.5965, 0.8654], ["O", 0.3375, 0.6878, 0.9646], ["O", 0.4869, 0.4877, 0.6478], ["O", 0.6683, 0.5193, 0.749], ["O", 0.2399, 0.9795, 0.762], ["O", 0.3486, 0.6627, 0.7232], ["O", 0.8389, 0.151, 0.7918], ["O", 0.6506, 0.3081, 0.9636], ["O", 0.8262, 0.6502, 0.6492], ["O", 0.0365, 0.1662, 0.9162], ["Si", 0.8975, 0.8046, 0.8201], ["O", 0.0794, 0.2128, 0.8145], ["O", 0.1732, 0.8573, 0.964], ["Ti", 0.8234, 0.5042, 0.6706], ["O", 0.7972, 0.4036, 0.9142], ["O", 0.2909, 0.3191, 0.6892], ["O", 0.1952, 0.1696, 0.8694], ["O", 0.3351, 0.7007, 0.6514], ["O", 0.7045, 0.001, 0.9001], ["Ti", 0.592, 0.7466, 0.8027], ["O", 0.6129, 0.9209, 0.804], ["O", 0.7803, 0.6405, 0.9611], ["O", 0.7501, 0.6886, 0.9025], ["O", 0.057, 0.8656, 0.8062], ["O", 0.3883, 0.9625, 0.7044], ["O", 0.3245, 0.2328, 0.8075], ["O", 0.5186, 0.0124, 0.6498], ["O", 0.4736, 0.598, 0.9052], ["O", 0.6069, 0.1552, 0.8138], ["O", 0.8441, 0.1259, 0.8517], ["Si", 0.9114, 0.1156, 0.8201], ["O", 0.4173, 0.4618, 0.7359], ["Ti", 0.7789, 0.9473, 0.8705], ["Ti", 0.9756, 0.5323, 0.9245], ["Si", 0.5525, 0.0039, 0.8985], ["O", 0.6609, 0.199, 0.6968], ["O", 0.118, 0.4312, 0.7001], ["O", 0.099, 0.5167, 0.7519], ["O", 0.0066, 0.6978, 0.9023], ["Si", 0.1763, 0.0028, 0.9518], ["O", 0.9586, 0.8396, 0.749], ["Si", 0.4757, 0.8321, 0.9509], ["O", 0.2675, 0.437, 0.8499], ["O", 0.875, 0.1954, 0.9604], ["O", 0.5198, 0.4744, 0.8534]]}, "structure_after_r2scan": {"lattice_angstrom": [[9.228, 5.328, 0.0], [-9.228, 5.328, 0.0], [0.0, 0.0, 44.697]], "sites_fractional": [["Si", 0.9975, 0.5006, 0.6135], ["Si", 0.1692, 0.835, 0.6135], ["Si", 0.007, 0.0014, 0.6143], ["Si", 0.1653, 0.3341, 0.6124], ["Si", 0.3353, 0.672, 0.6146], ["Si", 0.3427, 0.1723, 0.6129], ["Si", 0.4994, 0.4988, 0.6116], ["Si", 0.6692, 0.8307, 0.6125], ["Si", 0.5052, 0.0029, 0.6126], ["Si", 0.6704, 0.3375, 0.6113], ["Si", 0.8335, 0.6647, 0.6128], ["Si", 0.8308, 0.1661, 0.6133], ["C", 0.1671, 0.6671, 0.5999], ["C", 0.3366, 0.0017, 0.5998], ["C", 0.1713, 0.1686, 0.5998], ["C", 0.333, 0.5032, 0.5998], ["C", 0.5033, 0.8349, 0.5994], ["C", 0.5034, 0.3357, 0.5974], ["C", 0.6675, 0.6653, 0.5986], ["C", 0.8376, 0.0011, 0.6004], ["C", 0.6679, 0.1684, 0.5983], ["C", 0.8358, 0.5023, 0.5975], ["C", 0.0015, 0.8337, 0.5999], ["C", 0.9979, 0.3332, 0.5996], ["Si", 0.1664, 0.6664, 0.5573], ["Si", 0.3339, 0.0004, 0.5571], ["Si", 0.1675, 0.1668, 0.5572], ["Si", 0.333, 0.5011, 0.5571], ["Si", 0.5003, 0.8333, 0.557], ["Si", 0.5006, 0.3336, 0.5561], ["Si", 0.6668, 0.666, 0.5566], ["Si", 0.8345, 0.0003, 0.5574], ["Si", 0.6668, 0.1669, 0.5565], ["Si", 0.8339, 0.5006, 0.5562], ["Si", 0.0001, 0.8331, 0.5572], ["Si", 0.999, 0.3333, 0.5571], ["C", 0.1667, 0.5, 0.5428], ["C", 0.3333, 0.8333, 0.5428], ["C", 0.1667, 1.0, 0.5428], ["C", 0.3333, 0.3333, 0.5428], ["C", 0.5, 0.6667, 0.5428], ["C", 0.5, 0.1667, 0.5428], ["C", 0.6667, 0.5, 0.5428], ["C", 0.8333, 0.8333, 0.5428], ["C", 0.6667, 1.0, 0.5428], ["C", 0.8333, 0.3333, 0.5428], ["C", 0.0, 0.6667, 0.5428], ["C", 0.0, 0.1667, 0.5428], ["Si", 0.1667, 0.5, 0.5005], ["Si", 0.3333, 0.8333, 0.5005], ["Si", 0.1667, 1.0, 0.5005], ["Si", 0.3333, 0.3333, 0.5005], ["Si", 0.5, 0.6667, 0.5005], ["Si", 0.5, 0.1667, 0.5005], ["Si", 0.6667, 0.5, 0.5005], ["Si", 0.8333, 0.8333, 0.5005], ["Si", 0.6667, 1.0, 0.5005], ["Si", 0.8333, 0.3333, 0.5005], ["Si", 0.0, 0.6667, 0.5005], ["Si", 0.0, 0.1667, 0.5005], ["C", 0.1667, 0.6667, 0.4863], ["C", 0.3333, 0.0, 0.4863], ["C", 0.1667, 0.1667, 0.4863], ["C", 0.3333, 0.5, 0.4863], ["C", 0.5, 0.8333, 0.4863], ["C", 0.5, 0.3333, 0.4863], ["C", 0.6667, 0.6667, 0.4863], ["C", 0.8333, 0.0, 0.4863], ["C", 0.6667, 0.1667, 0.4863], ["C", 0.8333, 0.5, 0.4863], ["C", 0.0, 0.8333, 0.4863], ["C", 0.0, 0.3333, 0.4863], ["Si", 0.1667, 0.6667, 0.4441], ["Si", 0.3333, 0.0, 0.4441], ["Si", 0.1667, 0.1667, 0.4441], ["Si", 0.3333, 0.5, 0.4441], ["Si", 0.5, 0.8333, 0.4441], ["Si", 0.5, 0.3333, 0.4441], ["Si", 0.6667, 0.6667, 0.4441], ["Si", 0.8333, 0.0, 0.4441], ["Si", 0.6667, 0.1667, 0.4441], ["Si", 0.8333, 0.5, 0.4441], ["Si", 0.0, 0.8333, 0.4441], ["Si", 0.0, 0.3333, 0.4441], ["C", 1.0, 0.5, 0.4302], ["C", 0.1667, 0.8333, 0.4302], ["C", 0.0, 0.0, 0.4302], ["C", 0.1667, 0.3333, 0.4302], ["C", 0.3333, 0.6667, 0.4302], ["C", 0.3333, 0.1667, 0.4302], ["C", 0.5, 0.5, 0.4302], ["C", 0.6667, 0.8333, 0.4302], ["C", 0.5, 1.0, 0.4302], ["C", 0.6667, 0.3333, 0.4302], ["C", 0.8333, 0.6667, 0.4302], ["C", 0.8333, 0.1667, 0.4302], ["Si", 1.0, 0.5, 0.3878], ["Si", 0.1667, 0.8333, 0.3878], ["Si", 0.0, 0.0, 0.3878], ["Si", 0.1667, 0.3333, 0.3878], ["Si", 0.3333, 0.6667, 0.3878], ["Si", 0.3333, 0.1667, 0.3878], ["Si", 0.5, 0.5, 0.3878], ["Si", 0.6667, 0.8333, 0.3878], ["Si", 0.5, 1.0, 0.3878], ["Si", 0.6667, 0.3333, 0.3878], ["Si", 0.8333, 0.6667, 0.3878], ["Si", 0.8333, 0.1667, 0.3878], ["C", 0.1667, 0.6667, 0.3737], ["C", 0.3333, 0.0, 0.3737], ["C", 0.1667, 0.1667, 0.3737], ["C", 0.3333, 0.5, 0.3737], ["C", 0.5, 0.8333, 0.3737], ["C", 0.5, 0.3333, 0.3737], ["C", 0.6667, 0.6667, 0.3737], ["C", 0.8333, 0.0, 0.3737], ["C", 0.6667, 0.1667, 0.3737], ["C", 0.8333, 0.5, 0.3737], ["C", 0.0, 0.8333, 0.3737], ["C", 0.0, 0.3333, 0.3737], ["H", 0.1667, 0.6667, 0.3497], ["H", 0.3333, 0.0, 0.3497], ["H", 0.1667, 0.1667, 0.3497], ["H", 0.3333, 0.5, 0.3497], ["H", 0.5, 0.8333, 0.3497], ["H", 0.5, 0.3333, 0.3497], ["H", 0.6667, 0.6667, 0.3497], ["H", 0.8333, 0.0, 0.3497], ["H", 0.6667, 0.1667, 0.3497], ["H", 0.8333, 0.5, 0.3497], ["H", 0.0, 0.8333, 0.3497], ["H", 0.0, 0.3333, 0.3497], ["Si", 0.9967, 0.5027, 0.0003], ["Si", 0.1657, 0.8324, 0.0012], ["Si", 0.0014, 0.9958, 0.0004], ["Si", 0.1652, 0.3307, 0.0004], ["Si", 0.3297, 0.6647, 0.0016], ["Si", 0.3324, 0.1651, 0.0019], ["Si", 0.4969, 0.4998, 0.0001], ["Si", 0.6584, 0.8295, 0.9991], ["Si", 0.4988, 0.9973, 0.0024], ["Si", 0.6632, 0.3273, 0.9994], ["Si", 0.8216, 0.6602, 0.9971], ["Si", 0.8408, 0.1704, 0.9972], ["C", 0.1643, 0.6659, 0.0144], ["C", 0.333, 0.999, 0.0156], ["C", 0.1648, 0.1651, 0.015], ["C", 0.3301, 0.4976, 0.014], ["C", 0.4972, 0.8304, 0.0158], ["C", 0.4994, 0.3328, 0.0136], ["C", 0.6629, 0.6668, 0.0138], ["C", 0.832, 0.9982, 0.0112], ["C", 0.6701, 0.1649, 0.0131], ["C", 0.8275, 0.4973, 0.0131], ["C", 0.9939, 0.826, 0.0136], ["C", 0.0, 0.3355, 0.0135], ["Si", 0.1661, 0.6667, 0.0566], ["Si", 0.3331, 0.9996, 0.057], ["Si", 0.1663, 0.1664, 0.0567], ["Si", 0.3328, 0.4995, 0.0563], ["Si", 0.4997, 0.8324, 0.0571], ["Si", 0.5001, 0.3334, 0.0561], ["Si", 0.6663, 0.6671, 0.0559], ["Si", 0.8328, 0.9996, 0.0553], ["Si", 0.6683, 0.1667, 0.0559], ["Si", 0.832, 0.4997, 0.0557], ["Si", 0.998, 0.8311, 0.0559], ["Si", 0.9995, 0.3336, 0.056], ["C", 0.1667, 0.5, 0.0703], ["C", 0.3333, 0.8333, 0.0703], ["C", 0.1667, 1.0, 0.0703], ["C", 0.3333, 0.3333, 0.0703], ["C", 0.5, 0.6667, 0.0703], ["C", 0.5, 0.1667, 0.0703], ["C", 0.6667, 0.5, 0.0703], ["C", 0.8333, 0.8333, 0.0703], ["C", 0.6667, 1.0, 0.0703], ["C", 0.8333, 0.3333, 0.0703], ["C", 0.0, 0.6667, 0.0703], ["C", 0.0, 0.1667, 0.0703], ["Si", 0.1667, 0.5, 0.1127], ["Si", 0.3333, 0.8333, 0.1127], ["Si", 0.1667, 1.0, 0.1127], ["Si", 0.3333, 0.3333, 0.1127], ["Si", 0.5, 0.6667, 0.1127], ["Si", 0.5, 0.1667, 0.1127], ["Si", 0.6667, 0.5, 0.1127], ["Si", 0.8333, 0.8333, 0.1127], ["Si", 0.6667, 1.0, 0.1127], ["Si", 0.8333, 0.3333, 0.1127], ["Si", 0.0, 0.6667, 0.1127], ["Si", 0.0, 0.1667, 0.1127], ["C", 0.1667, 0.6667, 0.1268], ["C", 0.3333, 0.0, 0.1268], ["C", 0.1667, 0.1667, 0.1268], ["C", 0.3333, 0.5, 0.1268], ["C", 0.5, 0.8333, 0.1268], ["C", 0.5, 0.3333, 0.1268], ["C", 0.6667, 0.6667, 0.1268], ["C", 0.8333, 0.0, 0.1268], ["C", 0.6667, 0.1667, 0.1268], ["C", 0.8333, 0.5, 0.1268], ["C", 0.0, 0.8333, 0.1268], ["C", 0.0, 0.3333, 0.1268], ["Si", 0.1667, 0.6667, 0.169], ["Si", 0.3333, 0.0, 0.169], ["Si", 0.1667, 0.1667, 0.169], ["Si", 0.3333, 0.5, 0.169], ["Si", 0.5, 0.8333, 0.169], ["Si", 0.5, 0.3333, 0.169], ["Si", 0.6667, 0.6667, 0.169], ["Si", 0.8333, 0.0, 0.169], ["Si", 0.6667, 0.1667, 0.169], ["Si", 0.8333, 0.5, 0.169], ["Si", 0.0, 0.8333, 0.169], ["Si", 0.0, 0.3333, 0.169], ["C", 1.0, 0.5, 0.183], ["C", 0.1667, 0.8333, 0.183], ["C", 0.0, 0.0, 0.183], ["C", 0.1667, 0.3333, 0.183], ["C", 0.3333, 0.6667, 0.183], ["C", 0.3333, 0.1667, 0.183], ["C", 0.5, 0.5, 0.183], ["C", 0.6667, 0.8333, 0.183], ["C", 0.5, 1.0, 0.183], ["C", 0.6667, 0.3333, 0.183], ["C", 0.8333, 0.6667, 0.183], ["C", 0.8333, 0.1667, 0.183], ["Si", 1.0, 0.5, 0.2253], ["Si", 0.1667, 0.8333, 0.2253], ["Si", 0.0, 0.0, 0.2253], ["Si", 0.1667, 0.3333, 0.2253], ["Si", 0.3333, 0.6667, 0.2253], ["Si", 0.3333, 0.1667, 0.2253], ["Si", 0.5, 0.5, 0.2253], ["Si", 0.6667, 0.8333, 0.2253], ["Si", 0.5, 1.0, 0.2253], ["Si", 0.6667, 0.3333, 0.2253], ["Si", 0.8333, 0.6667, 0.2253], ["Si", 0.8333, 0.1667, 0.2253], ["C", 0.1667, 0.6667, 0.2394], ["C", 0.3333, 0.0, 0.2394], ["C", 0.1667, 0.1667, 0.2394], ["C", 0.3333, 0.5, 0.2394], ["C", 0.5, 0.8333, 0.2394], ["C", 0.5, 0.3333, 0.2394], ["C", 0.6667, 0.6667, 0.2394], ["C", 0.8333, 0.0, 0.2394], ["C", 0.6667, 0.1667, 0.2394], ["C", 0.8333, 0.5, 0.2394], ["C", 0.0, 0.8333, 0.2394], ["C", 0.0, 0.3333, 0.2394], ["H", 0.1667, 0.6667, 0.2634], ["H", 0.3333, 0.0, 0.2634], ["H", 0.1667, 0.1667, 0.2634], ["H", 0.3333, 0.5, 0.2634], ["H", 0.5, 0.8333, 0.2634], ["H", 0.5, 0.3333, 0.2634], ["H", 0.6667, 0.6667, 0.2634], ["H", 0.8333, 0.0, 0.2634], ["H", 0.6667, 0.1667, 0.2634], ["H", 0.8333, 0.5, 0.2634], ["H", 0.0, 0.8333, 0.2634], ["H", 0.0, 0.3333, 0.2634], ["O", 0.5834, 0.4064, 0.9177], ["Si", 0.0286, 0.2633, 0.9396], ["O", 0.0626, 0.403, 0.9188], ["O", 0.1828, 0.8434, 0.6503], ["Ti", 0.377, 0.2805, 0.8474], ["O", 0.9969, 0.5247, 0.964], ["O", 0.4946, 0.5067, 0.9638], ["Si", 0.1965, 0.2085, 0.7909], ["O", 0.6717, 0.8145, 0.6483], ["O", 0.0197, 0.1546, 0.6943], ["O", 0.9335, 0.5543, 0.7804], ["O", 0.6612, 0.9583, 0.6926], ["Si", 0.1932, 0.5686, 0.7218], ["O", 0.4421, 0.8464, 0.9169], ["Ti", 0.8611, 0.6081, 0.7482], ["O", 0.5791, 0.6802, 0.7005], ["O", 0.6237, 0.0775, 0.758], ["Si", 0.2707, 0.4839, 0.8139], ["O", 0.5652, 0.1405, 0.9132], ["O", 0.9754, 0.4996, 0.6502], ["O", 0.4556, 0.2156, 0.7377], ["O", 0.0317, 0.9959, 0.9642], ["Si", 0.6724, 0.0658, 0.7913], ["Ti", 0.6199, 0.5794, 0.9326], ["O", 0.2197, 0.7302, 0.7838], ["O", 0.319, 0.1442, 0.9654], ["O", 0.621, 0.819, 0.962], ["Si", 0.0889, 0.5645, 0.7828], ["O", 0.6803, 0.3491, 0.6477], ["O", 0.1221, 0.1081, 0.7617], ["O", 0.1659, 0.6832, 0.7033], ["Si", 0.6458, 0.3018, 0.9274], ["O", 0.6097, 0.7269, 0.7583], ["O", 0.3395, 0.9525, 0.819], ["O", 0.8776, 0.5553, 0.7103], ["O", 0.8503, 0.869, 0.6946], ["Ti", 0.2919, 0.8089, 0.6762], ["O", 0.507, 0.9695, 0.8645], ["O", 0.985, 0.933, 0.8804], ["O", 0.5711, 0.3979, 0.6942], ["O", 0.124, 0.9878, 0.7087], ["Si", 0.9193, 0.7512, 0.8858], ["O", 0.1895, 0.0136, 0.9167], ["O", 0.4367, 0.6185, 0.8105], ["O", 0.886, 0.7035, 0.851], ["O", 0.2432, 0.376, 0.7858], ["O", 0.632, 0.7701, 0.8548], ["Si", 0.1131, 0.0829, 0.8966], ["Si", 0.4407, 0.3431, 0.6693], ["O", 0.1268, 0.5004, 0.8123], ["Si", 0.4965, 0.633, 0.7324], ["O", 0.8064, 0.1559, 0.65], ["Si", 0.4819, 0.0597, 0.8381], ["Si", 0.1541, 0.3071, 0.6835], ["O", 0.1503, 0.3308, 0.6482], ["O", 0.3765, 0.1951, 0.6492], ["O", 0.4644, 0.1801, 0.8561], ["O", 0.8546, 0.8969, 0.8128], ["Ti", 0.5258, 0.0972, 0.7266], ["O", 0.4955, 0.9765, 0.9662], ["Si", 0.6902, 0.8277, 0.6839], ["Si", 0.0089, 0.0007, 0.6866], ["O", 0.1595, 0.3204, 0.9638], ["Si", 0.53, 0.3854, 0.7303], ["O", 0.7497, 0.6518, 0.7997], ["Si", 0.1096, 0.9646, 0.745], ["Si", 0.665, 0.0854, 0.6718], ["O", 0.0295, 0.0005, 0.6506], ["Si", 0.2187, 0.8736, 0.7938], ["Ti", 0.4775, 0.5835, 0.8653], ["O", 0.3371, 0.6832, 0.9649], ["O", 0.4892, 0.4818, 0.6479], ["O", 0.6721, 0.4782, 0.7502], ["O", 0.2422, 0.9574, 0.762], ["O", 0.3621, 0.6604, 0.7312], ["O", 0.8469, 0.1362, 0.7957], ["O", 0.6531, 0.3036, 0.9634], ["O", 0.8291, 0.6487, 0.6497], ["O", 0.0302, 0.1468, 0.9162], ["Si", 0.8947, 0.7649, 0.8173], ["O", 0.0793, 0.1527, 0.818], ["O", 0.1743, 0.8538, 0.9644], ["Ti", 0.8263, 0.5012, 0.6706], ["O", 0.8097, 0.3862, 0.9145], ["O", 0.3029, 0.3079, 0.69], ["O", 0.2266, 0.1943, 0.8738], ["O", 0.3383, 0.6974, 0.6512], ["O", 0.7037, 0.9904, 0.9037], ["Ti", 0.6264, 0.7405, 0.7984], ["O", 0.6062, 0.8995, 0.8014], ["O", 0.7862, 0.6441, 0.9611], ["O", 0.7758, 0.7338, 0.9027], ["O", 0.0633, 0.8361, 0.8081], ["O", 0.3976, 0.9485, 0.705], ["O", 0.3363, 0.2188, 0.8079], ["O", 0.5193, 0.0081, 0.6498], ["O", 0.4916, 0.5981, 0.905], ["O", 0.6169, 0.1405, 0.8155], ["O", 0.852, 0.062, 0.8539], ["Si", 0.9075, 0.0679, 0.8203], ["O", 0.4346, 0.4615, 0.7371], ["Ti", 0.7694, 0.9042, 0.8791], ["Ti", 0.9872, 0.5211, 0.924], ["Si", 0.5537, 0.9952, 0.8992], ["O", 0.6615, 0.1933, 0.6968], ["O", 0.151, 0.4355, 0.7002], ["O", 0.0997, 0.4966, 0.7514], ["O", 0.007, 0.6859, 0.9023], ["Si", 0.1792, 0.9999, 0.9522], ["O", 0.9604, 0.811, 0.7501], ["Si", 0.4749, 0.8275, 0.9514], ["O", 0.2884, 0.4393, 0.8479], ["O", 0.8779, 0.1903, 0.9602], ["O", 0.5366, 0.4614, 0.856]]}, "definitions": "The barrier for holes is the channel's valence edge less the insulator's, and that for electrons is the insulator's conduction edge less the channel's. By our own rule, the glass's valence edge passes over one filled level for every 20 anions, which in oxides usually puts it 0.2 to 0.7 eV under the highest, and with nitrogen can put it further. Its conduction edge passes over up to as many empty levels that are spread over fewer than ten atoms.", "run_times": ["r²SCAN and HSE06 on the channel's crystal (8 atoms): 8 s on 16 vCPUs (Intel Xeon).", "melt, quench and vibrations of the glass with PET-MAD, 6 runs (111 atoms): 951 to 2,157 s each on 4 vCPUs (AMD EPYC, Intel Xeon).", "r²SCAN relaxation of the glass in the DFT code, 6 runs (111 atoms): 108 to 285 s each on 16 vCPUs (AMD EPYC).", "levels of the glass in the DFT code, once with HSE06 and twice with dielectric-dependent PBE0, 6 runs (111 atoms): 272 to 908 s each on 16 vCPUs (AMD EPYC, Intel Xeon).", "melt and quench of the insulator on the channel with PET-MAD, 10 runs (282 atoms): 1,135 to 5,177 s each on 16 vCPUs (AMD EPYC).", "r²SCAN relaxation of the stack in the DFT code, 10 runs (378 atoms): 194 to 346 s each on 16 vCPUs (AMD EPYC, Intel Xeon)."]}